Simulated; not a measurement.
{"formula": "BaAu3In3", "space_group": "Pmmn", "property": "electric field gradients and quadrupole couplings", "method": {"name": "r²SCAN", "program": "dft", "known_error": "These runs use's own PAW data, which differ from the ground state's."}, "notes": ["The gradients are for atoms at rest. Vzz is the tensor's principal value of largest size. A coupling is the size of eQVzz/h, for the isotope's tabulated quadrupole moment Q (Stone, IAEA, INDC(NDS)-0833, 2021). A site's number counts its element's sites in the structure's order.", "Spin–orbit coupling is left out, which can move the gradients at and beside Au and In. In our tests it moved some heavy elements' by next to nothing, and Bi's in Bi₂Se₃ by over half.", "At Ba, In1 and In2, a coarser mesh of k-points may change the gradient by up to a quarter, or by 0.04 × 10²¹ V/m² where it is small."], "caution": "Some of these results are doubtful; see the notes after them.", "structure": {"origin_choice": 2, "cell": {"a": 4.652, "b": 7.889, "c": 9.254}, "sites": [["Ba", "2a", 0.25, 0.25, 0.2309], ["Au", "2b", 0.25, 0.75, 0.4473], ["Au", "4e", 0.25, 0.025, 0.9107], ["In", "2b", 0.25, 0.75, 0.1307], ["In", "4e", 0.25, 0.0551, 0.6131]], "relaxed_in": "r²SCAN", "starting_structure": "a calculated one, made by putting other elements into a structure from the Materials Project or the Crystallography Open Database and relaxing it with the learned potential PET-OMat"}, "values": {"sites": {"Ba": {"Vzz_1e21_V_per_m2": -1.73, "asymmetry": 0.22, "isotope": "137Ba", "quadrupole_coupling_size_MHz": 9.9, "highest_NQR_line_MHz": 4.99}, "Au1": {"Vzz_1e21_V_per_m2": 8.27, "asymmetry": 0.87, "Vzz_axis": "along c (towards a neighbouring In)", "isotope": "197Au", "quadrupole_coupling_size_MHz": 109, "highest_NQR_line_MHz": 61.2}, "Au2": {"Vzz_1e21_V_per_m2": 24.4, "asymmetry": 0.29, "Vzz_axis": "at 80° to its shortest bond (to In)", "isotope": "197Au", "quadrupole_coupling_size_MHz": 323, "highest_NQR_line_MHz": 164}, "In1": {"Vzz_1e21_V_per_m2": -2.79, "asymmetry": 0.6, "isotope": "115In", "quadrupole_coupling_size_MHz": 52.1, "highest_NQR_line_MHz": 8.43}, "In2": {"Vzz_1e21_V_per_m2": -4.81, "asymmetry": 0.03, "isotope": "115In", "quadrupole_coupling_size_MHz": 89.9, "highest_NQR_line_MHz": 15.0}}}, "ground_state": {"method": "r²SCAN", "program": "dft", "energy_above_hull_meV_per_atom": 0, "magnetic_order": "none"}, "notes_on_the_results": {"notes": ["At Au1, a coarser mesh of k-points changes the gradient by 7%.", "By Löwdin's projections in the DFT code, Au1's d orbitals hold 9.61 electrons, and dxy + dx²−y² − (dxz + dyz)/2 − dz² is −0.03, with z along the axis of Vzz; Au2's d orbitals hold 9.69 electrons, and dxy + dx²−y² − (dxz + dyz)/2 − dz² is −0.02, with z along the axis of Vzz. These counts move charge from anions to cations, so they compare only between sites with like neighbours, and to about 0.03 electron. A positive imbalance makes Vzz more positive, but uneven p orbitals, which aren't counted, often outweigh it.", "The gradient at Au1 and Au2 is less sure than the known error says. Those of linear gold(I) were 11 to 38% too small, and those of square-planar gold(III) up to 1.9 mm/s off, most of all where the measured one is near zero.", "Where the asymmetry is near 1, Vzz's sign and axis say little."]}, "run_times": {"this_property": ["r²SCAN single point with electric field gradients (14 atoms, 540 k-points): 64 s on 4 vCPUs (Intel Xeon).", "r²SCAN single point with electric field gradients on a coarser k-mesh as a check (14 atoms, 270 k-points): 82 s on 4 vCPUs (Intel Xeon).", "r²SCAN single point (14 atoms, 270 k-points): 29 s on 16 vCPUs (Intel Xeon).", "Together these used 17 vCPU-minutes."]}}